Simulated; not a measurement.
{"series": "Films of melt-quenched TiN between two crystals of Ir(111)", "what_changes": "the film's thickness", "about": "These values are gathered from the members' own records, and the series may have further members that aren't given here. A pair of members is compared in the methods that have both. The methods disagree on it if two put it in opposite orders, each by more than any stated margin, and it's otherwise too close to tell if one is within that margin. Signs are counted likewise. A percentage is null where the mean size is within the margin. Agreement between methods doesn't show that they're right.", "quantities": [{"quantity": "the specific resistance at 300 K, in fΩ m²", "methods_and_checks": ["Landauer transmission at zero bias between perfect leads, by plane-wave DFT, with every method on one structure. The value is 1/G − (1/G₁ + 1/G₂)/2, where G₁ and G₂ are the ballistic conductances of the two leads alone. Each quenched film is another random sample. In our first ten, a film's three samples spanned a median 19% in resistance, and 5% (but up to 42%) in rigid work. So a difference of that size between members may be chance, however well the methods agree on it. This method missed its lab check. On sharp joins of 27 pairs of elemental metals, the main method differed from the resistances measured in cold, mostly sputtered multilayers by a factor of 1.8 on average, with 16 too high, and several off by over threefold. A magnet counted by a quarter of the sum of its two spins' resistances. Without the 4 pairs that mix most in those samples the mean factor was 1.6. Where two pairs' measurements differ by over 75%, it ordered them rightly 83% of the time. Through a layer of h-BN it was many orders of magnitude under the one measurement, whose transferred sheet may not have been in clean contact. We found no usable measurement for a conducting liner, a residue or a compound's join."], "members": [{"member": "about 5 Å of melt-quenched TiN", "note": "The film is disordered, apart from any layering: in its most ordered slice of 16 heavy atoms, the strongest Bragg peak off the normal has 0.72 of a lattice's amplitude, against 0.62 for random places. Of its 17 N atoms, the lower lead bonds to 4 and the upper to 4. So its formula is only what was put in, and its own metal has less N to itself than in bulk TiN. Other samples, in r²SCAN: 6.83 (0.07 J/m² higher) and 4.29 (0.11 J/m² higher).", "r²SCAN": 3.44, "PBEsol": 3.01, "LAK": 3.75, "PBEsol+SOC": 3.01}, {"member": "about 10 Å of melt-quenched TiN", "note": "The film is partly ordered: in its most ordered slice of 16 heavy atoms, the strongest Bragg peak off the normal has 0.86 of a lattice's amplitude, against 0.69 for random places. Of its 35 N atoms, the lower lead bonds to 4 and the upper to 2. Other samples, in r²SCAN: 4.02 (0.02 J/m² higher, and with moments of up to 0.3 μB) and 5.68 (0.21 J/m² higher).", "r²SCAN": 5.17, "PBEsol": 4.5, "LAK": 5.54, "PBEsol+SOC": 4.52}, {"member": "about 15 Å of melt-quenched TiN", "note": "The film is disordered, apart from any layering: in its most ordered slice of 16 heavy atoms, the strongest Bragg peak off the normal has 0.78 of a lattice's amplitude, against 0.71 for random places. Of its 52 N atoms, the lower lead bonds to 1 and the upper to 3. Other samples, in r²SCAN: 7.31 (0.27 J/m² higher) and 8.13 (0.51 J/m² higher).", "r²SCAN": 7.74, "PBEsol": 6.66, "LAK": 8.38}], "agreement": {"margin": 0.02, "all methods": {"on_each_member's_sign": {"agree": 3, "disagree": 0}, "on_each_pair's_order": {"agree": 3, "disagree": 0}}, "PBEsol against r²SCAN": {"on_each_member's_sign": {"agree": 3, "disagree": 0}, "on_each_pair's_order": {"agree": 3, "disagree": 0}, "mean_difference": -0.727, "mean_absolute_difference_as_percent_of_the_mean_size": 13.3, "mean_absolute_difference_in_changes_between_members_as_percent_of_their_mean_size": 15.1}, "LAK against r²SCAN": {"on_each_member's_sign": {"agree": 3, "disagree": 0}, "on_each_pair's_order": {"agree": 3, "disagree": 0}, "mean_difference": 0.44, "mean_absolute_difference_as_percent_of_the_mean_size": 8.1, "mean_absolute_difference_in_changes_between_members_as_percent_of_their_mean_size": 7.7}, "PBEsol+SOC against r²SCAN": {"on_each_member's_sign": {"agree": 2, "disagree": 0}, "on_each_pair's_order": {"agree": 1, "disagree": 0}, "mean_difference": -0.54, "mean_absolute_difference_as_percent_of_the_mean_size": 12.5, "mean_absolute_difference_in_changes_between_members_as_percent_of_their_mean_size": 12.7}}}, {"quantity": "the least rigid work of separation that was found, in J/m²", "methods_and_checks": ["Plane-wave DFT, at 0 K, with the other methods as single points. Each quenched film is another random sample. In our first ten, a film's three samples spanned a median 19% in resistance, and 5% (but up to 42%) in rigid work. So a difference of that size between members may be chance, however well the methods agree on it. The stack is parted at the weakest rigid cut that was found, which may run through the film, along one of its faces or just inside a lead. The rigid work of separation leaves each half's atoms as they were. Works of adhesion missed our lab check, on 12 similar pairs, nearly all with Cu. Clean cells at 0 K differed from the measurements, most of which were made hot, by 99% of their size on average (10 too high)."], "members": [{"member": "about 5 Å of melt-quenched TiN", "note": "The film is disordered, apart from any layering: in its most ordered slice of 16 heavy atoms, the strongest Bragg peak off the normal has 0.72 of a lattice's amplitude, against 0.62 for random places. Of its 17 N atoms, the lower lead bonds to 4 and the upper to 4. So its formula is only what was put in, and its own metal has less N to itself than in bulk TiN. The cut leaves the film whole, and tears 12 Ir from the upper lead (whose planes have 12). Other samples, in r²SCAN: 4.07 and 3.91.", "r²SCAN": 4.21, "PBEsol": 4.59, "RPBE": 3.42}, {"member": "about 10 Å of melt-quenched TiN", "note": "The film is partly ordered: in its most ordered slice of 16 heavy atoms, the strongest Bragg peak off the normal has 0.86 of a lattice's amplitude, against 0.69 for random places. Of its 35 N atoms, the lower lead bonds to 4 and the upper to 2. The cut leaves the film whole, and tears 12 Ir from the upper lead (whose planes have 12). Other samples, in r²SCAN: 4.00 and 3.85.", "r²SCAN": 4.12, "PBEsol": 4.5, "RPBE": 3.33}, {"member": "about 15 Å of melt-quenched TiN", "note": "The film is disordered, apart from any layering: in its most ordered slice of 16 heavy atoms, the strongest Bragg peak off the normal has 0.78 of a lattice's amplitude, against 0.71 for random places. Of its 52 N atoms, the lower lead bonds to 1 and the upper to 3. The cut leaves the film whole, and tears 12 Ir from the lower lead (whose planes have 12). Other samples, in r²SCAN: 4.11 and 3.95.", "r²SCAN": 3.95, "PBEsol": 4.33, "RPBE": 3.18}], "agreement": {"margin": 0.05, "all methods": {"on_each_member's_sign": {"agree": 3, "disagree": 0}, "on_each_pair's_order": {"agree": 3, "disagree": 0}}, "PBEsol against r²SCAN": {"on_each_member's_sign": {"agree": 3, "disagree": 0}, "on_each_pair's_order": {"agree": 3, "disagree": 0}, "mean_difference": 0.38, "mean_absolute_difference_as_percent_of_the_mean_size": 9.3, "mean_absolute_difference_in_changes_between_members_as_percent_of_their_mean_size": 0.0}, "RPBE against r²SCAN": {"on_each_member's_sign": {"agree": 3, "disagree": 0}, "on_each_pair's_order": {"agree": 3, "disagree": 0}, "mean_difference": -0.783, "mean_absolute_difference_as_percent_of_the_mean_size": 19.1, "mean_absolute_difference_in_changes_between_members_as_percent_of_their_mean_size": 7.7}}}]}